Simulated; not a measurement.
{"property": "adsorption energy", "adsorbate": "Hf(OtBu)4", "adsorbate_name": "tetrakis(tert-butoxo)hafnium", "adsorbate_formula": "C16H36HfO4", "surface": "TiN(111), with a full layer of O in the places of the next N", "series": ["Adsorption of compounds of Hf on TiN(111), with a full layer of O in the places of the next N, changing the ligands", "Adsorption of Hf(OtBu)4 on TiN(111), changing how the surface is ended"], "definition": "The energy of the slab with one adsorbate, less those of the relaxed clean slab and the free adsorbate, so that a negative one means binding. It has no zero-point, thermal or spin–orbit term.", "method": "Plane-wave PAW DFT, with a dipole correction and Gaussian smearing of 0.2 eV, extrapolated to none. r²SCAN+rVV10 relaxed the slabs at a cutoff of 570 eV with a shifted 2×2 mesh, and their energies are single points with a shifted 3×3 mesh. rev-vdW-DF2 and vdW-DF2 each relaxed the lowest structure and its references again, with no search of its own (so a looser form may be lower in it) and with the slab scaled to its own lattice, at 510 eV (570 for vdW-DF2). The free adsorbate is in a box, at Γ with 0.01 eV of smearing, relaxed from a conformer that the learned potential OrbMol chose. The DFT code's cutoffs are the middle of a smooth edge, and its single points have its search for lower electronic states. The slab's runs have no spin.", "slab": "The slab was cut from the bulk crystal, with 7 atomic layers, of which 4 are Ti. The lowest 3 are held at the bulk's places. A held layer of O covers its back. Its pattern was then repeated in a wider cell. Its cell has 76 Ti, 57 N and 38 O, and one adsorbate on one side, which is 0.68 per nm².", "search": "The learned potential PET-MAD with D3 and another learned potential proposed poses from 240 starts and 48 further moves. DFT took a few steps in 10 trials, and went on to relax 2. The search was for the whole molecule, and didn't look for its reactions, whose products may lie much lower. Starts were put in contact, so a barrier may lie between the gas and a structure here.", "known_errors": "This sort of face wasn't checked against measurements. On others r²SCAN+rVV10 mostly bound small adsorbates too strongly, with mean errors of 23% for atoms, radicals and CO on bare metals, 31% for other molecules there and 41% on bare conducting compounds. Against the RPA on its own structures, on Cu, Ru, Mo and TiN, r²SCAN+rVV10 bound molecules more strongly by 0.42 eV on average (44%, in 38 cases), and atoms and radicals by 0.45 eV (12%, in 17). rev-vdW-DF2 did so by 21% and 13%. In 70 random cases, two searches that were at least as thorough as this one differed by over 0.05 eV in five (by up to 1.2 eV, or about 50%), and in a sixth only one of them found a minimum with the molecule whole. So a lower structure is missed in a few per cent or more. In 25 cases, 1.3 to 2 times the area moved the energy by 0.02 eV on average (1%), and 0.19 at most. On ten metallic faces two more held layers moved CO's and O's energies by 0.06 eV on average (2%), and by 0.13 at most.", "notes": ["The full, ordered layer is an idealised ending."], "adsorption_energy_eV": {"r²SCAN+rVV10": -1.51, "rev-vdW-DF2": -1.21, "vdW-DF2": -1.88}, "agreement": "The 3 functionals agree on the sign. They span 0.67 eV, or 44% of r²SCAN+rVV10's value.", "in_r²SCAN+rVV10": {"geometry": {"about": "A bond here is a distance within 0.4 Å of the sum of two covalent radii, or 0.3 Å with H.", "binding": "1 of its O is bonded to 1 Ti of the surface. Within the adsorbate 1 Hf–C bond formed. Within the slab 3 Ti–N bonds opened.", "bonds_to_the_surface": {"adsorbate O (which had bonds to 1 C and 1 Hf) to surface Ti (which had 3 N and 3 O among its neighbours)": {"ang": [2.01], "bond_index_ICOBI": [0.55]}}, "height_of_its_lowest_O_over_the_outermost_O_ang": 2.75, "its_most_changed_bonds_free_and_adsorbed_ang": {"Hf–O": [[1.919, 2.16], [1.92, 1.878], [1.919, 1.887], [1.919, 1.924]], "C–O": [[1.41, 1.507], [1.412, 1.44], [1.412, 1.439], [1.412, 1.422]], "C–C": [[1.526, 1.514], [1.526, 1.516], [1.526, 1.518], [1.526, 1.519]]}, "angles_free_and_adsorbed_deg": {"at its bonded O": [[172.1], [112.5]]}, "largest_move_in_the_slab_but_for_H_ang": {"Ti": 1.72}, "shortest_distance_to_its_periodic_images_ang": 4.23}, "parts_of_the_energy_eV": {"straining_the_slab": 1.62, "straining_the_adsorbate": 0.83, "between_its_periodic_images_without_the_slab": -0.03, "joining_the_two_in_those_shapes": -3.93}, "rVV10's_term_within_the_whole_eV": -0.96, "bader_charges_e": {"net_on_the_adsorbate's_atoms": 0.18, "at_its_closest_bonds_before_and_after": {"adsorbate O (which had bonds to 1 C and 1 Hf)": [-1.27, -1.22], "surface Ti (which had 3 N and 3 O among its neighbours)": [2.09, 2.23]}}, "dipole_of_the_free_adsorbate_debye": 0.23, "work_function_clean_and_covered_eV": [5.63, 3.31], "d_band_centre_of_the_clean_site_from_the_fermi_level_eV": {"Ti": 0.69}, "other_relaxed_structures": [{"binding": "No atom of it is within bonding distance of the surface, and it has no ordinary hydrogen bond.", "energy_from_the_same_zero_eV": -1.0}], "structure": {"about": "In Å, from the slab's nearest atom, with z along the outward normal.", "cell_ang": [[13.02, 0.0, 0.0], [-6.51, 11.276, 0.0], [0.0, 0.0, 33.0]], "adsorbate": ["Hf 0.60 1.18 3.47", "C -1.72 4.54 4.26", "C -1.27 3.80 3.01", "C -0.22 4.61 2.25", "C -2.46 3.45 2.13", "O -0.67 2.57 3.43", "H -2.20 5.48 3.99", "H -2.44 3.93 4.82", "H -0.87 4.75 4.91", "H 0.62 4.85 2.91", "H -0.65 5.54 1.87", "H 0.16 4.04 1.40", "H -2.13 2.85 1.27", "H -2.94 4.34 1.74", "H -3.19 2.87 2.69", "C 3.70 3.48 2.01", "C 3.61 2.19 2.81", "C 3.97 2.43 4.27", "C 4.45 1.07 2.22", "O 2.23 1.76 2.75", "H 3.15 4.28 2.51", "H 4.74 3.79 1.89", "H 3.27 3.33 1.02", "H 5.00 2.77 4.34", "H 3.32 3.19 4.70", "H 3.86 1.51 4.84", "H 4.41 0.19 2.87", "H 4.07 0.80 1.24", "H 5.49 1.38 2.11", "C 2.25 1.13 7.35", "C 0.86 1.03 6.73", "C 0.12 -0.18 7.29", "C 0.07 2.31 6.98", "O 1.02 0.86 5.33", "H 2.18 1.22 8.44", "H 2.83 0.23 7.12", "H 2.78 1.99 6.96", "H 0.66 -1.10 7.06", "H -0.88 -0.24 6.86", "H 0.02 -0.10 8.37", "H -0.07 2.48 8.04", "H 0.61 3.17 6.56", "H -0.90 2.26 6.49", "C -2.38 -1.16 2.05", "C -0.97 -1.31 2.58", "C -0.34 -2.65 2.28", "C -0.98 -1.07 4.09", "O -0.10 -0.23 1.99", "H -3.04 -1.85 2.58", "H -2.74 -0.14 2.19", "H -2.44 -1.42 0.99", "H -0.34 -2.87 1.22", "H -0.91 -3.44 2.77", "H 0.69 -2.69 2.65", "H -1.62 -1.82 4.56", "H -1.43 -0.10 4.34", "H 0.01 -1.17 4.54"], "nearest_atoms_of_the_slab": ["Ti 0.00 0.00 0.00", "O -3.42 -0.37 -0.78", "O -0.67 -1.53 -0.67", "O 4.11 2.01 -0.81", "O 3.77 4.98 -0.79", "O -0.34 -4.52 -0.78", "O 1.37 3.19 -0.76", "O -1.01 1.39 -0.60", "O -3.77 2.59 -0.79", "O -1.37 4.38 -0.79", "O -3.08 -3.33 -0.78", "O 4.46 -0.96 -0.79", "Ti -2.38 -1.72 -1.83", "O -4.10 5.56 -0.78", "O 1.70 0.22 -0.60", "O 2.05 -2.74 -0.76", "Ti 0.36 -2.91 -1.81", "Ti 5.11 0.61 -1.70", "Ti 4.80 3.58 -1.73", "O 1.04 6.16 -0.78", "O 6.51 3.78 -0.78", "O 6.85 0.81 -0.79", "Ti 2.04 4.73 -1.69", "Ti 2.36 1.79 -1.79", "Ti -3.06 4.16 -1.69", "O -1.71 7.34 -0.78", "Ti -0.32 2.95 -1.79", "Ti -2.70 1.18 -1.79", "N 0.71 1.66 -2.99", "N -1.77 -0.17 -3.01", "N 1.07 -1.40 -3.00"]}}, "as_the_other_functionals_relaxed_it": {"rev-vdW-DF2": {"lattice_longer_by_percent": 0.1, "bond_from_its_O_to_Ti_ang": 2.02}, "vdW-DF2": {"lattice_longer_by_percent": 2.5, "binding": "1 of its O is bonded to 1 Ti of the surface. Within the slab 3 Ti–N bonds opened.", "bond_from_its_O_to_Ti_ang": 2.07}}, "orbital_levels_from_the_vacuum_eV": {"about": "An empty level within 1.2 eV of the vacuum is left out.", "r²SCAN+rVV10": {"free_adsorbate": {"highest_filled": -6.15}}}, "runs_below": "They are those on the slab with its adsorbate, and any that ran out of memory. The references' had like inputs, and are left out with their warnings. The first steps were stopped after six on purpose, which the DFT code can call a failure.", "run_times": ["relaxations with a learned potential, and not DFT (228 atoms): 64 s on one shared H100.", "search for poses with the learned potential PET-MAD-S 1.6.0 and D3 (228 atoms): 5,231 s on 16 vCPUs (AMD EPYC).", "run in the DFT code that needed more memory, 7 runs: 52 to 337 s each on 8 vCPUs (AMD EPYC).", "r²SCAN+rVV10 first steps from several poses in the DFT code, 3 runs (228 atoms): 701 to 2,051 s each on 16 vCPUs (AMD EPYC).", "r²SCAN+rVV10 relaxation (228 atoms): 859 s on 16 vCPUs (AMD EPYC).", "r²SCAN+rVV10 single point, 2 runs (228 atoms): 482 to 661 s each on 32 vCPUs (AMD EPYC, Intel Xeon).", "rev-vdW-DF2 relaxation (228 atoms): 973 s on 16 vCPUs (AMD EPYC).", "rev-vdW-DF2 single point (228 atoms): 213 s on 32 vCPUs (Intel Xeon).", "vdW-DF2 relaxation (228 atoms): 2,931 s on 16 vCPUs (Intel Xeon).", "vdW-DF2 single point (228 atoms): 163 s on 32 vCPUs (AMD EPYC).", "run in the DFT code that needed more memory: 967 s on 16 vCPUs (AMD EPYC)."]}